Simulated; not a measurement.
{"formula": "BaZr3N4", "space_group": "P6_3/mmc", "property": "relaxed structure and formation energy", "method": {"name": "r²SCAN", "program": "dft", "known_error": "On compounds other than oxides and halides in our tests, it missed measured formation enthalpies by 0.06 eV per atom and volumes by 1.6% on average. Its competing phases and elements may have used any of our builds. Put on one zero, their energies agreed within 0.13 meV per atom in nine of ten, but about one magnetic run in fifty ended in another state."}, "notes": ["A learned potential took the relaxation's first steps, and DFT finished it. No distortion of lower symmetry was looked for, except any that an order of spins or orbitals brings, so the crystal may be unstable against one.", "The hull is built from a list of measured and predicted phases of these elements, in the same method. Most of those were relaxed by a learned potential and then loosely by DFT, which in a few left the potential's cell as it was.", "In our tests the cohesive energies of 22 transition metals missed by 0.4 eV per atom on average, and a compound carries its elements' errors in proportion.", "The states at the Fermi level are averaged over about 0.1 eV.", "A label such as Zr1 counts that element's sites, in the structure's order.", "The formation energy is relative to bcc Ba, ω-Zr (lower in r²SCAN than its usual form) and N₂ molecules.", "Our list of phases has no other structure of this formula, so none was compared."], "values": {"formation_energy_eV_per_atom": -1.682, "energy_above_hull_meV_per_atom": 62, "cohesive_energy_eV_per_atom": 6.46, "band_gap_eV": 0.0, "states_at_fermi_level_per_eV_per_atom": 0.24, "unenhanced_sommerfeld_coefficient_mJ_per_K2_per_mol_of_atoms": 0.57, "density_g_per_cm3": 7.01, "volume_Å3_per_atom": 13.82, "magnetic_order": "none", "dimensions_of_bonding": 3, "is_polar": false, "nearest_neighbours_Å": {"Zr–N": 2.21, "Ba–N": 2.8}, "neighbours": {"Ba": "6 N at 2.80 Å [distorted BaN₆ trigonal prism]", "Zr1": "6 N at 2.32 Å and 12 Zr (6 at 3.28 and 6 at 3.31 Å) [ZrN₆ octahedron]", "Zr2": "6 N (3 at 2.21 and 3 at 2.35 Å) and 9 Zr (3 at 3.28 and 6 at 3.31 Å) [ZrN₆ octahedron, angles 87 to 97°]", "N1": "3 Zr at 2.21 Å and 3 Ba at 2.80 Å", "N2": "6 Zr (3 at 2.32 and 3 at 2.35 Å)"}, "shortest_distances_of_other_pairs_Å": {"Ba–Ba": 3.31, "Ba–Zr": 3.69}, "lowest_mixture_of_other_formulas": [{"formula": "ZrN", "space_group": "P6_3/mmc", "share_of_atoms": 0.5, "formation_energy_eV_per_atom": -1.953, "structure_is_from": "our own calculations"}, {"formula": "BaZrN2", "space_group": "P4/nmm", "share_of_atoms": 0.5, "formation_energy_eV_per_atom": -1.534, "structure_is_from": "the Materials Project"}], "energy_above_that_mixture_meV_per_atom": 62}, "structure": {"cell": {"a": 3.311, "c": 23.297}, "sites": [["Ba", "2c", "1/3", "2/3", 0.25], ["Zr", "2a", 0, 0, 0], ["Zr", "4f", "1/3", "2/3", 0.6147], ["N", "4e", 0, 0, 0.1624], ["N", "4f", "1/3", "2/3", 0.0563]], "relaxed_in": "r²SCAN", "before_relaxation": {"source": "a guess, made by putting other elements into a known structure and scaling its cell", "space_group": "P6_3/mmc", "cell": {"a": 3.357, "c": 22.971}, "sites": [["Ba", "2c", "1/3", "2/3", 0.25], ["Zr", "2a", 0, 0, 0], ["Zr", "4f", "1/3", "2/3", 0.618], ["N", "4e", 0, 0, 0.1685], ["N", "4f", "1/3", "2/3", 0.0579]]}}, "notes_on_the_results": {"notes": ["Through its 6 N, Ba shares edges with 6 Ba and 6 Zr, and corners with 6 Zr. Through its 6 N, Zr1 shares edges with 12 Zr, and corners with 6 Zr (Zr–N–Zr 179°). Through its 6 N, Zr2 shares edges with 3 Ba and 9 Zr, and corners with 3 Ba and 3 Zr (Zr–N–Zr 179°).", "The ZrN in the mixture lies 16 meV per atom below a measured form, which is in space group Fm-3m (COD 1538058).", "No lower state came from starting with parallel or opposed spins.", "Its electrons could fill whole bands, but these overlap the next by at least 1.98 eV."]}, "run_times": {"relaxation_and_ground_state": ["The learned potential PET-MAD, first guess at the structure, which DFT may not use (16 atoms): 10 s on 4 vCPUs (AMD EPYC).", "r²SCAN single point, 6 runs (16 atoms): from 7 s (49 k-points, spin-polarised) to 17 s (242 k-points, spin-polarised, light settings) on 4 vCPUs (AMD EPYC), summing to 76 s.", "r²SCAN single point, 4 runs: from 6 s (16 atoms, 675 k-points) to 37 s (32 atoms, 108 k-points, spin-polarised, light settings) on 16 vCPUs (AMD EPYC), summing to 77 s.", "r²SCAN relaxation, 2 runs (16 atoms): 11 s (242 k-points, 6 steps) and 12 s (675 k-points, 5 steps) on 16 vCPUs (AMD EPYC).", "r²SCAN single point with band energies (16 atoms, 288 k-points, bands at 106 k-points): 11 s on 16 vCPUs (AMD EPYC).", "Together these used 35 vCPU-minutes."]}}